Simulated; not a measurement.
{"series": "The electrons' wind on dissolved Ag in conductors for wiring", "what_changes": "the conductor, and the jump where it has several", "about": "These values are gathered from the members' own records, and the series may have further members that aren't given here. A pair of members is compared in the methods that have both. The methods disagree on it if two put it in opposite orders, each by more than any stated margin, and it's otherwise too close to tell if one is within that margin. Signs are counted likewise. A percentage is null where the mean size is within the margin. Agreement between methods doesn't show that they're right.", "quantities": [{"quantity": "the wind's coefficient K, in µΩ·cm, for a current along the jump", "methods_and_checks": ["By our own script, with one relaxation time, on Hamiltonians from plane-wave PAW DFT, for a named jump into a vacancy in the bulk. K is the current's work over the whole jump, divided by the jump's length, the charge e and the current density. It's negative where the atom is pushed along the electrons' flow, towards the anode, and K over the metal's resistivity is the wind's part of this jump's effective charge Z*. The field's direct force isn't in it. An element's measured Z* combines all the jumps that carry it through the crystal, and a solute's also has the flow of vacancies around it. This method missed its lab check. Against 14 firmly measured effective charges times resistivities, nearly all in noble or simple metals, the main method had the wrong sign in 1 (sodium, whose cold cell distorted), and erred by a factor of 1.7 on average, with a wrong sign counted as tenfold. Against 14 less certain ones it had the wrong sign in 4, and the factor was 3.3. In transition metals its sign was wrong in 3 of 4. Most measurements include the direct force, and laboratories differ severalfold. We found none for Ru, Mo, Rh, Ir, W or a compound."], "members": [{"member": "Ag's jump of 2.53 Å along [0 0.5 0.5] in Cu", "r²SCAN": -44.0, "PBEsol": -46.0, "RPBE": -42.0, "LAK": -37.0}, {"member": "Ag's jump of 2.64 Å along [0.33 0.67 0.5] in Ru", "note": "With its copies this jump leads through the whole crystal. For a current along c, r²SCAN gives 21. For a current across c, r²SCAN gives 30. K's real sign may be the opposite, since this method often had the wrong sign against the few, uncertain measurements in transition metals.", "r²SCAN": 24.0, "PBEsol": 24.0, "RPBE": 25.0, "LAK": 26.0}, {"member": "Ag's jump of 2.69 Å along [0 0.5 0.5] in Rh", "note": "K's real sign may be the opposite, since this method often had the wrong sign against the few, uncertain measurements in transition metals.", "r²SCAN": 0.0, "PBEsol": -1.0, "RPBE": 0.0, "LAK": 1.0}, {"member": "Ag's jump of 2.70 Å along [1 1 0] in Ru", "note": "With its copies this jump leads only within layers. K's real sign may be the opposite, since this method often had the wrong sign against the few, uncertain measurements in transition metals.", "r²SCAN": -3.0, "PBEsol": -5.0, "RPBE": -2.0, "LAK": 0.0}, {"member": "Ag's jump of 2.72 Å along [0 0.5 0.5] in Ir", "note": "K's real sign may be the opposite, since this method often had the wrong sign against the few, uncertain measurements in transition metals.", "r²SCAN": 0.0, "PBEsol": -1.0, "RPBE": 0.0, "LAK": -1.0}, {"member": "Ag's jump of 2.73 Å along [0.5 0.5 0.5] in Mo", "note": "K's real sign may be the opposite, since this method often had the wrong sign against the few, uncertain measurements in transition metals.", "r²SCAN": -56.0, "PBEsol": -49.0, "RPBE": -51.0, "LAK": -64.0}, {"member": "Ag's jump of 2.86 Å along [0.5 0.5 0.5] in Ta", "note": "K's real sign may be the opposite, since this method often had the wrong sign against the few, uncertain measurements in transition metals.", "r²SCAN": 36.0, "PBEsol": 40.0, "RPBE": 37.0, "LAK": 15.0}, {"member": "Ag's jump of 2.74 Å along [0.5 0.5 0.5] in W", "note": "K's real sign may be the opposite, since this method often had the wrong sign against the few, uncertain measurements in transition metals.", "r²SCAN": -97.0, "PBEsol": -73.0, "RPBE": -83.0, "LAK": -115.0}, {"member": "Ag's jump of 2.83 Å along [0 0.5 0.5] in Al", "r²SCAN": -86.0, "PBEsol": -91.0, "RPBE": -83.0, "LAK": -77.0}, {"member": "Ag's jump of 2.86 Å along [0.5 0.5 0.5] in Nb", "note": "K's real sign may be the opposite, since this method often had the wrong sign against the few, uncertain measurements in transition metals.", "r²SCAN": 35.0, "PBEsol": 30.0, "RPBE": 35.0, "LAK": 41.0}, {"member": "Ag's jump of 2.58 Å along [0.5 0.5 0.5] in V"}, {"member": "Ag's jump of 2.77 Å along [0 0.5 0.5] in Pd"}, {"member": "Ag's jump of 2.79 Å along [0 0.5 0.5] in Pt"}, {"member": "Ag's jump of 2.92 Å along [0 0.5 0.5] in Au", "r²SCAN": -14.0, "PBEsol": -17.0, "RPBE": -16.0, "LAK": -12.0}]}]}